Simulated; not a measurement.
{"material": "PdGa₅ on GaN(10-10)", "family": "contacts to nitride semiconductors", "design": {"semiconductor": "GaN", "face": "(10-10)", "contact": "PdGa5"}, "name": "PdGa₅ on GaN(10-10)", "semiconductor": "GaN", "semiconductor_face": "(10-10)", "contact": "PdGa5", "contact_structure": "relaxed from COD 1522867", "contact_space_group": "I4/mcm", "spin": "none, so any magnetic order is left out", "terminating_element": null, "segregated_element": null, "method": "Periodic cells of alternating semiconductor and contact, each with two interfaces and its own orientation of the contact, which takes the strain. The learned potential PET-MAD chose each cell's endings and arrangement. Our DFT code then relaxed all but the semiconductor's middle in r²SCAN (PAW, 480 eV). A barrier joins r²SCAN's Fermi level to the bulk's HSE06 band edges through the electrostatic potential in that middle, with spin–orbit coupling in the valence edge. It and the interface energy are means of the cell's two interfaces. The interface energy is against the bulk semiconductor and the strained contact, whose strain energy is the learned potential's, at the chemical potentials given, which are in the middle of any range that is left free, and against the pure element for any added atoms. That with no reservoir has each cell at the potentials that favour it least, of those that the two crystals allow. A relaxation has settled once its forces are under 0.12 eV/Å and the next step promises under 0.03 eV, or once they are under 0.35 eV/Å and two steps have gained under 0.03 eV.", "check_against_measurements": {"summary": "This method failed its comparison with measurements on such contacts. Against published electron barriers of 13 contacts on GaN and AlN, it was 1.16 eV off (root mean square), though studies of n-type and p-type layers differ by more than that among themselves. Within one study, the difference between two contacts was 1.00 eV off, which is worse than the 0.42 eV of predicting none. AlGaN₂, BN, most compounds and interface energies are unchecked. That comparison came before the search was made to favour stoichiometric faces, and a rerun of most of its cases was still worse than predicting none. The calculated gaps of GaN and AlN are 3.15 and 5.61 eV, against a measured 3.43 (Liu et al., MRS Proceedings) and 6.02 (Physical Review B 82, 075208, 2010). So these values are this method's, and aren't known to be a real contact's.", "properties": {}}, "notes": ["every interface is clean and at 0 K; the search lets the outer 3 to 4 Å of each crystal mix, which for a reactive metal can take up most or all of the contact, as that may be only 11 Å thick", "the search is short and can miss the lowest arrangement, and the barriers have no image lowering or band bending", "the k-mesh is shifted to leave out the zone's centre, so states at a band's very edge aren't sampled; a negative barrier means that the Fermi level lies in the band, and its size is rough", "VASP supplied the band edges' small steps from the k-mesh to the true extrema, and the spin–orbit shift", "in choosing the cells, any more or less N than a stoichiometric face has was priced at whichever end of the semiconductor's range of chemical potentials favours it least"], "electron_barrier_eV": 1.06, "hole_barrier_eV": 2.1, "hse06_band_gap_eV": 3.15, "interface_energy_J_per_m2": 0.94, "interface_energy_with_no_reservoir_J_per_m2": 1.21, "values_are": "means over the cells", "cells_without_a_result": 0, "barrier_standard_error_eV": 0.19, "barrier_standard_error_is": "from the 0.27 eV by which such a contact's cells usually scatter", "chemical_potentials_against_the_elements_eV": {"Ga": -0.13, "N": -1.17, "Pd": -0.66}, "cells": [{"contact_face": "(103)", "contact_strains_percent": [-0.9, -4.3], "area_angstrom2": 66.2, "formula": "Ga111N64Pd14", "electron_barrier_eV": 1.13, "hole_barrier_eV": 2.02, "interface_energy_J_per_m2": 0.83, "k_mesh": [4, 4, 1], "largest_force_eV_per_angstrom": 0.087, "relaxation_settled": true, "thickest_mixed_layer_angstrom": 0.0, "contact_atoms": 61, "contact_atoms_over_3.6_angstrom_from_the_semiconductors": 44, "structure_from_the_learned_potential": {"lattice_angstrom": [[-6.377, 0.0, 0.0], [-3.188, -10.388, 0.0], [-2.805, 0.501, 37.967]], "species": ["Ga", "Ga", "Pd", "Ga", "Ga", "Ga", "Ga", "Pd", "Pd", "Pd", "Ga", "Ga", "Pd", "Ga", "Ga", "Ga", "Ga", "Ga", "Ga", "N", "Ga", "N", "Ga", "N", "N", "N", "N", "Ga", "N", "Ga", "Ga", "N", "Ga", "Ga", "Ga", "N", "Ga", "N", "N", "Ga", "N", "N", "N", "N", "N", "Ga", "Ga", "Ga", "Ga", "Ga", "N", "Ga", "N", "Ga", "N", "Ga", "N", "Ga", "N", "Ga", "N", "Ga", "N", "Ga", "N", "Ga", "N", "Ga", "N", "Ga", "N", "Ga", "N", "Ga", "N", "Ga", "N", "Ga", "N", "Ga", "N", "Ga", "N", "Ga", "N", "Ga", "N", "Ga", "N", "Ga", "N", "Ga", "N", "Ga", "N", "Ga", "N", "Ga", "N", "Ga", "N", "Ga", "N", "Ga", "N", "Ga", "N", "Ga", "N", "Ga", "N", "Ga", "N", "Ga", "Ga", "Ga", "Ga", "N", "N", "N", "N", "N", "N", "Ga", "Ga", "N", "N", "Ga", "Ga", "N", "Ga", "Ga", "N", "Ga", "Ga", "N", "N", "N", "N", "N", "N", "Ga", "Ga", "Ga", "Ga", "Ga", "Ga", "Ga", "Ga", "Pd", "Pd", "Ga", "Pd", "Ga", "Ga", "Pd", "Ga", "Ga", "Ga", "Pd", "Ga", "Ga", "Ga", "Ga", "Ga", "Ga", "Pd", "Ga", "Ga", "Ga", "Ga", "Ga", "Pd", "Ga", "Ga", "Ga", "Ga", "Ga", "Pd", "Ga", "Ga", "Ga", "Ga", "Ga", "Pd", "Ga", "Ga", "Ga", "Ga"], "cartesian_positions_angstrom": [[-4.839, -7.044, -15.395], [-4.266, -2.2, -15.165], [-3.602, -4.752, -15.168], [-7.732, -6.182, -14.942], [-2.485, -0.584, -14.433], [-8.256, -9.8, -13.988], [-5.806, -4.134, -13.895], [-6.511, -1.722, -13.716], [-3.219, -7.441, -13.616], [-7.806, -5.094, -12.721], [-4.043, -9.869, -12.632], [-3.854, -4.994, -12.514], [-6.55, -9.834, -12.227], [-4.467, -1.986, -12.07], [-1.796, -2.63, -11.996], [-5.095, -7.558, -11.946], [-7.775, -7.606, -11.912], [-7.97, -5.192, -10.175], [-1.621, -0.015, -10.143], [-1.608, -1.976, -10.133], [-4.767, -5.203, -10.112], [-4.785, -1.928, -10.11], [-4.74, 0.026, -10.073], [-4.816, -7.157, -10.053], [-7.979, -7.158, -10.029], [-6.368, -4.554, -9.237], [-3.189, -9.757, -9.225], [-6.378, -2.599, -9.244], [-3.174, -4.552, -9.196], [-3.196, -2.602, -9.196], [-3.206, -7.805, -9.19], [-6.35, -9.748, -9.127], [-6.387, -7.799, -9.125], [-6.378, -0.014, -7.356], [-6.376, -5.19, -7.362], [-6.379, -1.969, -7.387], [-3.184, -5.202, -7.351], [-3.19, -1.967, -7.357], [-3.197, -7.16, -7.353], [-3.181, -0.018, -7.304], [-6.381, -7.143, -7.318], [-4.782, -4.556, -6.449], [-1.59, -4.556, -6.447], [-7.978, -9.751, -6.437], [-4.771, -9.75, -6.43], [-1.59, -2.602, -6.443], [-4.788, -2.601, -6.442], [-7.98, -7.792, -6.422], [-4.782, -7.791, -6.418], [-1.593, -5.192, -4.596], [-7.974, -7.148, -4.595], [-4.783, -5.191, -4.597], [-4.782, -7.146, -4.592], [-7.974, -10.39, -4.59], [-4.785, -1.958, -4.606], [-4.779, -10.392, -4.587], [-1.593, -1.959, -4.607], [-3.188, -7.789, -3.682], [-3.188, -9.746, -3.682], [-6.377, -7.789, -3.682], [-6.377, -9.746, -3.682], [-6.377, -2.595, -3.682], [-6.377, -4.552, -3.682], [-3.188, -2.595, -3.682], [-3.188, -4.552, -3.682], [-6.377, -5.192, -1.841], [-6.377, -7.148, -1.841], [-3.188, -5.192, -1.841], [-3.188, -7.148, -1.841], [-6.377, -10.386, -1.841], [-3.188, -1.955, -1.841], [-3.188, -10.386, -1.841], [-6.377, -1.955, -1.841], [-7.971, -7.789, -0.92], [-7.971, -9.746, -0.92], [-4.783, -7.789, -0.92], [-4.783, -9.746, -0.92], [-4.783, -2.595, -0.92], [-4.783, -4.552, -0.92], [-1.594, -2.595, -0.92], [-1.594, -4.552, -0.92], [-4.783, -5.192, 0.92], [-4.783, -7.148, 0.92], [-1.594, -5.192, 0.92], [-7.971, -7.148, 0.92], [-4.783, -10.386, 0.92], [-1.594, -1.955, 0.92], [-7.971, -10.386, 0.92], [-4.783, -1.955, 0.92], [-6.377, -7.789, 1.841], [-6.377, -9.746, 1.841], [-3.188, -7.789, 1.841], [-3.188, -9.746, 1.841], [-3.188, -2.595, 1.841], [-3.188, -4.552, 1.841], [-6.377, -2.595, 1.841], [-6.377, -4.552, 1.841], [-3.188, -5.192, 3.682], [-3.188, -7.148, 3.682], [-6.377, -5.192, 3.682], [-6.377, -7.148, 3.682], [-3.188, -10.386, 3.682], [-6.377, -1.955, 3.682], [-6.377, -10.386, 3.682], [-3.188, -1.955, 3.682], [-4.785, -7.786, 4.595], [-4.784, -9.742, 4.596], [-7.966, -7.789, 4.594], [-7.974, -9.744, 4.601], [-1.59, -2.597, 4.589], [-1.591, -4.552, 4.599], [-4.788, -2.596, 4.591], [-4.783, -4.552, 4.604], [-1.603, 0.003, 6.42], [-7.958, -5.193, 6.428], [-4.795, 0.003, 6.429], [-4.774, -5.19, 6.437], [-1.586, -1.953, 6.436], [-4.802, -1.954, 6.441], [-4.784, -7.145, 6.449], [-7.955, -7.148, 6.448], [-6.385, -9.727, 7.332], [-3.171, -4.552, 7.344], [-3.192, -2.602, 7.304], [-3.181, -7.798, 7.326], [-3.206, -9.754, 7.356], [-6.369, -4.557, 7.368], [-6.369, -7.778, 7.381], [-6.384, -2.598, 7.375], [-3.206, -1.933, 9.114], [-3.214, 0.018, 9.14], [-3.139, -5.192, 9.175], [-3.16, -7.144, 9.155], [-0.045, 0.003, 9.19], [-6.354, -5.188, 9.204], [-6.358, -7.148, 9.29], [-6.404, -1.953, 9.274], [-4.738, -4.542, 10.062], [-8.003, -9.749, 10.056], [-1.56, -4.512, 10.109], [-4.827, -9.716, 10.103], [-1.68, -2.58, 10.112], [-4.705, -7.764, 10.16], [-4.75, -2.587, 10.152], [-7.992, -7.787, 10.185], [-4.815, -0.252, 11.784], [-4.605, -5.217, 11.883], [-5.177, -10.226, 11.958], [-7.739, -4.932, 12.04], [-2.865, -6.982, 12.308], [-3.324, -2.167, 12.292], [-7.373, -8.445, 13.1], [-5.84, -3.805, 13.398], [-1.013, -1.963, 13.187], [-4.806, -7.964, 13.414], [-3.177, -10.017, 13.653], [-3.349, -3.786, 14.159], [-4.206, -1.076, 14.465], [-2.19, -6.333, 14.697], [-6.382, -7.579, 15.318], [-5.473, -10.019, 15.247], [-5.371, -5.3, 15.307], [-8.586, -8.875, 15.859], [-6.489, -0.966, 15.89], [-7.267, -3.467, 15.794], [-4.066, -7.278, 16.567], [-3.065, -4.672, 16.52], [-4.114, -2.294, 16.802], [-7.273, -5.975, 17.272], [-6.37, -8.529, 17.569], [-2.211, -0.726, 17.767], [-5.39, -4.39, 18.02], [-6.334, -2.011, 18.213], [-8.548, -9.998, 18.34], [-2.2, -3.283, 18.679], [-3.244, -5.813, 18.755], [-4.032, -8.376, 19.116], [-4.104, -1.74, 19.722], [-6.304, -9.604, 19.774], [-7.263, -7.144, 19.778], [-0.811, -0.508, 20.262], [-6.405, -3.113, 20.494], [-5.437, -5.554, 20.538], [-8.536, -9.185, 21.253], [-3.168, -6.79, 21.014], [-2.375, -4.266, 21.227], [-5.266, -8.111, 21.78], [-3.022, -0.403, 21.923], [-4.278, -2.78, 22.396]]}, "structure_relaxed_in_r2scan": {"lattice_angstrom": [[-6.377, 0.0, 0.0], [-3.188, -10.388, 0.0], [-2.769, 0.535, 37.939]], "species": ["Ga", "Ga", "Pd", "Ga", "Ga", "Ga", "Ga", "Pd", "Pd", "Pd", "Ga", "Ga", "Pd", "Ga", "Ga", "Ga", "Ga", "Ga", "Ga", "N", "Ga", "N", "Ga", "N", "N", "N", "N", "Ga", "N", "Ga", "Ga", "N", "Ga", "Ga", "Ga", "N", "Ga", "N", "N", "Ga", "N", "N", "N", "N", "N", "Ga", "Ga", "Ga", "Ga", "Ga", "N", "Ga", "N", "Ga", "N", "Ga", "N", "Ga", "N", "Ga", "N", "Ga", "N", "Ga", "N", "Ga", "N", "Ga", "N", "Ga", "N", "Ga", "N", "Ga", "N", "Ga", "N", "Ga", "N", "Ga", "N", "Ga", "N", "Ga", "N", "Ga", "N", "Ga", "N", "Ga", "N", "Ga", "N", "Ga", "N", "Ga", "N", "Ga", "N", "Ga", "N", "Ga", "N", "Ga", "N", "Ga", "N", "Ga", "N", "Ga", "N", "Ga", "N", "Ga", "Ga", "Ga", "Ga", "N", "N", "N", "N", "N", "N", "Ga", "Ga", "N", "N", "Ga", "Ga", "N", "Ga", "Ga", "N", "Ga", "Ga", "N", "N", "N", "N", "N", "N", "Ga", "Ga", "Ga", "Ga", "Ga", "Ga", "Ga", "Ga", "Pd", "Pd", "Ga", "Pd", "Ga", "Ga", "Pd", "Ga", "Ga", "Ga", "Pd", "Ga", "Ga", "Ga", "Ga", "Ga", "Ga", "Pd", "Ga", "Ga", "Ga", "Ga", "Ga", "Pd", "Ga", "Ga", "Ga", "Ga", "Ga", "Pd", "Ga", "Ga", "Ga", "Ga", "Ga", "Pd", "Ga", "Ga", "Ga", "Ga"], "cartesian_positions_angstrom": [[-4.855, -7.137, -15.394], [-4.278, -2.259, -15.131], [-3.609, -4.846, -15.15], [-7.696, -6.276, -14.862], [-2.51, -0.68, -14.303], [-8.304, -9.81, -13.875], [-5.798, -4.178, -13.863], [-6.498, -1.732, -13.712], [-3.234, -7.479, -13.621], [-7.838, -5.045, -12.739], [-4.075, -9.864, -12.594], [-3.87, -5.055, -12.518], [-6.551, -9.842, -12.215], [-4.477, -2.008, -12.073], [-1.835, -2.618, -11.994], [-5.126, -7.556, -11.95], [-7.729, -7.568, -11.932], [-7.969, -5.166, -10.2], [-1.607, 0.015, -10.136], [-1.612, -1.948, -10.135], [-4.766, -5.182, -10.125], [-4.783, -1.905, -10.114], [-4.726, 0.058, -10.095], [-4.819, -7.139, -10.052], [-7.98, -7.134, -10.037], [-6.368, -4.533, -9.244], [-3.174, -9.736, -9.221], [-6.38, -2.578, -9.254], [-3.173, -4.53, -9.202], [-3.198, -2.578, -9.195], [-3.206, -7.782, -9.201], [-6.342, -9.726, -9.117], [-6.392, -7.778, -9.127], [-6.37, -0.002, -7.363], [-6.375, -5.179, -7.375], [-6.378, -1.956, -7.387], [-3.183, -5.192, -7.364], [-3.189, -1.954, -7.352], [-3.195, -7.148, -7.352], [-3.178, -0.006, -7.307], [-6.381, -7.129, -7.313], [-4.781, -4.548, -6.45], [-1.589, -4.548, -6.448], [-7.974, -9.742, -6.431], [-4.764, -9.742, -6.427], [-1.589, -2.594, -6.447], [-4.789, -2.594, -6.447], [-7.981, -7.784, -6.427], [-4.78, -7.784, -6.424], [-1.593, -5.19, -4.602], [-7.974, -7.145, -4.592], [-4.783, -5.19, -4.603], [-4.782, -7.145, -4.591], [-7.974, -10.388, -4.593], [-4.784, -1.956, -4.605], [-4.778, -10.389, -4.592], [-1.593, -1.956, -4.604], [-3.188, -7.789, -3.682], [-3.188, -9.746, -3.682], [-6.377, -7.789, -3.682], [-6.377, -9.746, -3.682], [-6.377, -2.595, -3.682], [-6.377, -4.552, -3.682], [-3.188, -2.595, -3.682], [-3.188, -4.552, -3.682], [-6.377, -5.192, -1.841], [-6.377, -7.148, -1.841], [-3.188, -5.192, -1.841], [-3.188, -7.148, -1.841], [-6.377, -10.386, -1.841], [-3.188, -1.955, -1.841], [-3.188, -10.386, -1.841], [-6.377, -1.955, -1.841], [-7.971, -7.789, -0.92], [-7.971, -9.746, -0.92], [-4.783, -7.789, -0.92], [-4.783, -9.746, -0.92], [-4.783, -2.595, -0.92], [-4.783, -4.552, -0.92], [-1.594, -2.595, -0.92], [-1.594, -4.552, -0.92], [-4.783, -5.192, 0.92], [-4.783, -7.148, 0.92], [-1.594, -5.192, 0.92], [-7.971, -7.148, 0.92], [-4.783, -10.386, 0.92], [-1.594, -1.955, 0.92], [-7.971, -10.386, 0.92], [-4.783, -1.955, 0.92], [-6.377, -7.789, 1.841], [-6.377, -9.746, 1.841], [-3.188, -7.789, 1.841], [-3.188, -9.746, 1.841], [-3.188, -2.595, 1.841], [-3.188, -4.552, 1.841], [-6.377, -2.595, 1.841], [-6.377, -4.552, 1.841], [-3.188, -5.192, 3.682], [-3.188, -7.148, 3.682], [-6.377, -5.192, 3.682], [-6.377, -7.148, 3.682], [-3.188, -10.386, 3.682], [-6.377, -1.955, 3.682], [-6.377, -10.386, 3.682], [-3.188, -1.955, 3.682], [-4.787, -7.787, 4.602], [-4.783, -9.743, 4.595], [-7.966, -7.787, 4.601], [-7.973, -9.743, 4.596], [-1.59, -2.596, 4.593], [-1.592, -4.552, 4.601], [-4.788, -2.596, 4.593], [-4.784, -4.551, 4.599], [-1.598, 0.006, 6.428], [-7.964, -5.192, 6.439], [-4.791, 0.006, 6.43], [-4.783, -5.192, 6.435], [-1.588, -1.952, 6.43], [-4.801, -1.951, 6.43], [-4.791, -7.145, 6.45], [-7.955, -7.145, 6.448], [-6.383, -9.722, 7.332], [-3.187, -4.549, 7.338], [-3.196, -2.6, 7.31], [-3.183, -7.792, 7.339], [-3.197, -9.746, 7.35], [-6.371, -4.552, 7.37], [-6.374, -7.773, 7.403], [-6.382, -2.593, 7.375], [-3.206, -1.93, 9.107], [-3.204, 0.02, 9.146], [-3.18, -5.182, 9.176], [-3.163, -7.134, 9.157], [-0.024, 0.009, 9.191], [-6.359, -5.176, 9.214], [-6.366, -7.139, 9.305], [-6.394, -1.946, 9.241], [-4.755, -4.514, 10.114], [-7.986, -9.764, 10.087], [-1.594, -4.503, 10.064], [-4.808, -9.714, 10.086], [-1.659, -2.548, 10.121], [-4.706, -7.758, 10.187], [-4.744, -2.551, 10.173], [-8.004, -7.793, 10.229], [-4.761, -0.383, 11.782], [-4.737, -5.238, 11.949], [-5.079, -10.292, 11.934], [-7.938, -5.017, 11.926], [-2.996, -7.054, 12.318], [-3.029, -2.166, 12.286], [-7.468, -8.445, 13.077], [-6.312, -4.336, 13.61], [-0.635, -2.067, 13.003], [-4.939, -8.056, 13.313], [-3.139, -10.037, 13.649], [-3.765, -3.731, 14.115], [-4.077, -1.033, 14.372], [-1.971, -6.021, 14.51], [-6.377, -7.564, 15.315], [-5.386, -10.007, 15.29], [-5.291, -5.327, 15.574], [-8.564, -8.813, 15.803], [-6.337, -0.933, 15.881], [-7.224, -3.425, 15.875], [-4.008, -7.326, 16.583], [-3.023, -4.632, 16.51], [-4.047, -2.251, 16.777], [-7.318, -6.028, 17.272], [-6.307, -8.549, 17.567], [-2.156, -0.724, 17.754], [-5.419, -4.383, 18.078], [-6.296, -2.003, 18.212], [-8.514, -9.988, 18.31], [-2.191, -3.254, 18.681], [-3.233, -5.757, 18.765], [-3.984, -8.374, 19.104], [-4.076, -1.741, 19.753], [-6.28, -9.61, 19.784], [-7.279, -7.154, 19.735], [-0.794, -0.512, 20.258], [-6.384, -3.123, 20.5], [-5.449, -5.575, 20.578], [-8.569, -9.2, 21.308], [-3.169, -6.8, 21.004], [-2.403, -4.253, 21.192], [-5.306, -8.083, 21.81], [-3.012, -0.336, 21.947], [-4.285, -2.79, 22.485]]}}, {"contact_face": "(100)", "contact_strains_percent": [4.8, -0.9], "area_angstrom2": 66.2, "formula": "Ga109N64Pd11", "electron_barrier_eV": 0.99, "hole_barrier_eV": 2.17, "interface_energy_J_per_m2": 1.06, "k_mesh": [4, 4, 1], "largest_force_eV_per_angstrom": 0.102, "relaxation_settled": true, "thickest_mixed_layer_angstrom": 0.0, "contact_atoms": 56, "contact_atoms_over_3.6_angstrom_from_the_semiconductors": 37, "structure_from_the_learned_potential": {"lattice_angstrom": [[6.377, 0.0, 0.0], [0.0, 10.388, 0.0], [-3.345, -2.677, 36.966]], "species": ["Ga", "Ga", "Ga", "Ga", "Pd", "Pd", "Ga", "Ga", "Pd", "Ga", "Ga", "Ga", "Ga", "Ga", "Ga", "Ga", "Ga", "Ga", "N", "Ga", "N", "N", "N", "N", "N", "Ga", "N", "Ga", "N", "Ga", "Ga", "Ga", "Ga", "N", "Ga", "N", "Ga", "N", "N", "N", "N", "N", "N", "Ga", "Ga", "Ga", "Ga", "Ga", "N", "Ga", "N", "Ga", "N", "Ga", "N", "Ga", "N", "Ga", "N", "Ga", "N", "Ga", "N", "Ga", "N", "Ga", "N", "Ga", "N", "Ga", "N", "Ga", "N", "Ga", "N", "Ga", "N", "Ga", "N", "Ga", "N", "Ga", "N", "Ga", "N", "Ga", "N", "Ga", "N", "Ga", "N", "Ga", "N", "Ga", "N", "Ga", "N", "Ga", "N", "Ga", "N", "Ga", "N", "Ga", "N", "Ga", "N", "Ga", "N", "Ga", "N", "Ga", "Ga", "Ga", "Ga", "N", "N", "N", "N", "N", "N", "Ga", "N", "N", "Ga", "Ga", "Ga", "Ga", "Ga", "N", "Ga", "Ga", "N", "N", "N", "N", "N", "Ga", "N", "N", "Ga", "Ga", "Ga", "Ga", "Ga", "Ga", "Ga", "Pd", "Ga", "Pd", "Ga", "Ga", "Pd", "Pd", "Ga", "Ga", "Ga", "Ga", "Ga", "Ga", "Ga", "Ga", "Ga", "Ga", "Ga", "Pd", "Ga", "Pd", "Ga", "Ga", "Ga", "Ga", "Ga", "Ga", "Ga", "Ga", "Ga", "Pd", "Ga", "Pd", "Ga", "Ga", "Ga", "Ga"], "cartesian_positions_angstrom": [[1.405, 4.235, -14.95], [5.145, 1.855, -14.919], [1.429, 7.074, -14.758], [5.388, 9.664, -14.527], [3.293, 8.466, -13.561], [3.275, 2.999, -13.621], [5.464, 4.458, -13.139], [2.708, 0.478, -12.943], [1.4, 5.359, -12.752], [3.717, 6.126, -12.531], [0.093, 0.424, -12.416], [1.327, 2.867, -11.995], [5.218, 8.223, -11.968], [1.369, 7.82, -11.944], [4.809, 2.272, -11.786], [1.576, 5.203, -10.205], [4.767, 5.159, -10.159], [1.588, 10.361, -10.135], [1.612, 8.413, -10.088], [4.825, 10.425, -10.07], [1.562, 3.228, -10.084], [4.815, 8.489, -10.057], [4.768, 3.204, -10.066], [6.353, 5.825, -9.238], [3.176, 5.821, -9.234], [3.214, 7.779, -9.217], [3.179, 0.637, -9.224], [3.15, 2.592, -9.183], [0.037, 0.647, -9.144], [0.012, 7.779, -9.162], [0.002, 2.596, -9.14], [3.182, 5.19, -7.366], [6.371, 5.195, -7.362], [3.195, 8.42, -7.371], [3.188, 10.373, -7.349], [3.178, 3.233, -7.357], [0.011, 10.373, -7.312], [0.009, 8.421, -7.338], [6.371, 3.244, -7.33], [1.591, 5.831, -6.454], [4.775, 5.832, -6.453], [4.779, 0.638, -6.444], [1.606, 0.64, -6.432], [1.606, 7.784, -6.431], [4.782, 7.787, -6.43], [4.773, 2.597, -6.428], [1.592, 2.598, -6.42], [4.781, 0.0, -4.592], [4.782, 8.434, -4.602], [4.782, 5.195, -4.599], [4.78, 3.239, -4.6], [1.598, -0.002, -4.587], [1.597, 8.432, -4.602], [1.594, 5.196, -4.598], [1.594, 3.241, -4.596], [3.188, 7.792, -3.682], [3.188, 5.836, -3.682], [3.188, 2.599, -3.682], [3.188, 0.642, -3.682], [6.377, 7.792, -3.682], [6.377, 5.836, -3.682], [6.377, 2.599, -3.682], [6.377, 0.642, -3.682], [6.377, 0.002, -1.841], [6.377, 8.433, -1.841], [6.377, 5.196, -1.841], [6.377, 3.239, -1.841], [3.188, 0.002, -1.841], [3.188, 8.433, -1.841], [3.188, 5.196, -1.841], [3.188, 3.239, -1.841], [4.783, 7.792, -0.92], [4.783, 5.836, -0.92], [4.783, 2.599, -0.92], [4.783, 0.642, -0.92], [1.594, 7.792, -0.92], [1.594, 5.836, -0.92], [1.594, 2.599, -0.92], [1.594, 0.642, -0.92], [1.594, 0.002, 0.92], [1.594, 8.433, 0.92], [1.594, 5.196, 0.92], [1.594, 3.239, 0.92], [4.783, 0.002, 0.92], [4.783, 8.433, 0.92], [4.783, 5.196, 0.92], [4.783, 3.239, 0.92], [6.377, 7.792, 1.841], [6.377, 5.836, 1.841], [6.377, 2.599, 1.841], [6.377, 0.642, 1.841], [3.188, 7.792, 1.841], [3.188, 5.836, 1.841], [3.188, 2.599, 1.841], [3.188, 0.642, 1.841], [3.188, 0.002, 3.682], [3.188, 8.433, 3.682], [3.188, 5.196, 3.682], [3.188, 3.239, 3.682], [6.377, 0.002, 3.682], [6.377, 8.433, 3.682], [6.377, 5.196, 3.682], [6.377, 3.239, 3.682], [1.598, 7.794, 4.596], [1.595, 5.839, 4.6], [1.597, 2.598, 4.588], [1.593, 0.643, 4.598], [4.779, 7.795, 4.598], [4.782, 5.839, 4.601], [4.782, 2.598, 4.592], [4.781, 0.642, 4.601], [1.592, 10.39, 6.425], [4.776, 10.391, 6.431], [1.601, 5.196, 6.426], [4.783, 5.196, 6.427], [1.609, 3.242, 6.433], [4.786, 3.239, 6.444], [1.6, 8.434, 6.452], [4.768, 8.434, 6.456], [-0.003, 0.642, 7.341], [3.18, 0.632, 7.356], [6.375, 7.789, 7.329], [6.38, 5.839, 7.34], [3.191, 5.842, 7.356], [0.016, 2.595, 7.327], [3.192, 2.591, 7.348], [3.181, 7.795, 7.389], [-0.007, 10.39, 9.17], [3.163, 10.373, 9.189], [6.371, 8.433, 9.175], [3.204, 5.212, 9.179], [6.382, 5.201, 9.159], [0.041, 3.254, 9.168], [3.207, 3.262, 9.203], [3.165, 8.417, 9.302], [4.753, 0.658, 10.022], [1.583, 0.675, 10.056], [4.815, 2.607, 10.056], [4.794, 5.839, 10.091], [1.603, 5.845, 10.098], [4.822, 7.804, 10.168], [1.619, 2.621, 10.146], [1.528, 7.808, 10.214], [1.559, 4.982, 11.818], [4.88, 0.343, 11.944], [4.899, 5.116, 11.921], [1.465, 0.369, 11.979], [0.022, 8.726, 12.3], [5.779, 2.797, 12.469], [1.814, 2.757, 12.786], [4.231, 7.61, 12.826], [0.434, 6.481, 13.46], [3.064, 5.524, 13.82], [3.248, 0.552, 13.87], [2.127, 8.579, 13.604], [3.987, 3.095, 14.102], [1.054, 4.396, 15.091], [1.161, 1.657, 15.004], [5.323, 9.544, 14.75], [5.024, 6.778, 15.285], [4.118, 1.501, 16.186], [2.18, 6.87, 16.041], [4.028, 4.421, 16.291], [2.262, 9.594, 16.041], [0.074, 8.181, 17.276], [-0.09, 5.546, 17.226], [-0.108, 2.968, 17.273], [-0.009, 0.353, 16.864], [4.045, 6.721, 18.01], [4.098, 9.633, 17.889], [2.205, 1.561, 17.937], [2.161, 4.554, 18.065], [0.777, 6.735, 19.486], [5.403, 1.538, 19.324], [0.839, 9.77, 19.299], [5.394, 4.487, 19.492], [3.009, 3.064, 20.068], [3.134, 0.426, 20.15], [3.155, 8.217, 20.014], [3.062, 5.674, 20.436], [0.89, 1.768, 21.271], [0.93, 4.432, 21.417], [5.289, 6.933, 21.343], [5.35, 9.53, 21.19]]}, "structure_relaxed_in_r2scan": {"lattice_angstrom": [[6.377, 0.0, 0.0], [0.0, 10.388, 0.0], [-3.394, -2.718, 37.079]], "species": ["Ga", "Ga", "Ga", "Ga", "Pd", "Pd", "Ga", "Ga", "Pd", "Ga", "Ga", "Ga", "Ga", "Ga", "Ga", "Ga", "Ga", "Ga", "N", "Ga", "N", "N", "N", "N", "N", "Ga", "N", "Ga", "N", "Ga", "Ga", "Ga", "Ga", "N", "Ga", "N", "Ga", "N", "N", "N", "N", "N", "N", "Ga", "Ga", "Ga", "Ga", "Ga", "N", "Ga", "N", "Ga", "N", "Ga", "N", "Ga", "N", "Ga", "N", "Ga", "N", "Ga", "N", "Ga", "N", "Ga", "N", "Ga", "N", "Ga", "N", "Ga", "N", "Ga", "N", "Ga", "N", "Ga", "N", "Ga", "N", "Ga", "N", "Ga", "N", "Ga", "N", "Ga", "N", "Ga", "N", "Ga", "N", "Ga", "N", "Ga", "N", "Ga", "N", "Ga", "N", "Ga", "N", "Ga", "N", "Ga", "N", "Ga", "N", "Ga", "N", "Ga", "Ga", "Ga", "Ga", "N", "N", "N", "N", "N", "N", "Ga", "N", "N", "Ga", "Ga", "Ga", "Ga", "Ga", "N", "Ga", "Ga", "N", "N", "N", "N", "N", "Ga", "N", "N", "Ga", "Ga", "Ga", "Ga", "Ga", "Ga", "Ga", "Pd", "Ga", "Pd", "Ga", "Ga", "Pd", "Pd", "Ga", "Ga", "Ga", "Ga", "Ga", "Ga", "Ga", "Ga", "Ga", "Ga", "Ga", "Pd", "Ga", "Pd", "Ga", "Ga", "Ga", "Ga", "Ga", "Ga", "Ga", "Ga", "Ga", "Pd", "Ga", "Pd", "Ga", "Ga", "Ga", "Ga"], "cartesian_positions_angstrom": [[1.447, 4.282, -14.956], [5.069, 1.84, -15.03], [1.407, 7.073, -14.74], [5.376, 9.669, -14.531], [3.299, 8.437, -13.58], [3.286, 2.986, -13.634], [5.483, 4.404, -13.248], [2.779, 0.462, -12.868], [1.362, 5.382, -12.745], [3.708, 6.069, -12.443], [0.152, 0.401, -12.437], [1.322, 2.909, -11.999], [5.216, 8.168, -11.978], [1.372, 7.821, -11.951], [4.883, 2.266, -11.81], [1.576, 5.221, -10.21], [4.75, 5.192, -10.172], [1.583, 10.371, -10.141], [1.612, 8.423, -10.083], [4.818, 10.433, -10.101], [1.569, 3.238, -10.075], [4.817, 8.495, -10.068], [4.776, 3.221, -10.083], [6.349, 5.836, -9.23], [3.168, 5.833, -9.202], [3.215, 7.789, -9.218], [3.182, 0.647, -9.224], [3.16, 2.605, -9.196], [0.028, 0.658, -9.148], [0.012, 7.793, -9.163], [0.003, 2.61, -9.145], [3.18, 5.191, -7.364], [6.368, 5.197, -7.37], [3.197, 8.428, -7.365], [3.189, 10.379, -7.36], [3.182, 3.234, -7.353], [0.008, 10.378, -7.324], [0.008, 8.426, -7.332], [6.372, 3.247, -7.324], [1.587, 5.833, -6.446], [4.775, 5.833, -6.444], [4.779, 0.64, -6.44], [1.605, 0.64, -6.431], [1.607, 7.786, -6.434], [4.781, 7.787, -6.432], [4.774, 2.598, -6.43], [1.594, 2.598, -6.426], [4.78, -0.0, -4.594], [4.782, 8.433, -4.598], [4.782, 5.194, -4.6], [4.78, 3.238, -4.596], [1.597, -0.002, -4.591], [1.597, 8.432, -4.599], [1.592, 5.196, -4.6], [1.595, 3.241, -4.594], [3.188, 7.792, -3.682], [3.188, 5.836, -3.682], [3.188, 2.599, -3.682], [3.188, 0.642, -3.682], [6.377, 7.792, -3.682], [6.377, 5.836, -3.682], [6.377, 2.599, -3.682], [6.377, 0.642, -3.682], [6.377, 0.002, -1.841], [6.377, 8.433, -1.841], [6.377, 5.196, -1.841], [6.377, 3.239, -1.841], [3.188, 0.002, -1.841], [3.188, 8.433, -1.841], [3.188, 5.196, -1.841], [3.188, 3.239, -1.841], [4.783, 7.792, -0.92], [4.783, 5.836, -0.92], [4.783, 2.599, -0.92], [4.783, 0.642, -0.92], [1.594, 7.792, -0.92], [1.594, 5.836, -0.92], [1.594, 2.599, -0.92], [1.594, 0.642, -0.92], [1.594, 0.002, 0.92], [1.594, 8.433, 0.92], [1.594, 5.196, 0.92], [1.594, 3.239, 0.92], [4.783, 0.002, 0.92], [4.783, 8.433, 0.92], [4.783, 5.196, 0.92], [4.783, 3.239, 0.92], [6.377, 7.792, 1.841], [6.377, 5.836, 1.841], [6.377, 2.599, 1.841], [6.377, 0.642, 1.841], [3.188, 7.792, 1.841], [3.188, 5.836, 1.841], [3.188, 2.599, 1.841], [3.188, 0.642, 1.841], [3.188, 0.002, 3.682], [3.188, 8.433, 3.682], [3.188, 5.196, 3.682], [3.188, 3.239, 3.682], [6.377, 0.002, 3.682], [6.377, 8.433, 3.682], [6.377, 5.196, 3.682], [6.377, 3.239, 3.682], [1.598, 7.794, 4.599], [1.596, 5.84, 4.593], [1.597, 2.599, 4.593], [1.594, 0.645, 4.59], [4.777, 7.796, 4.602], [4.782, 5.84, 4.594], [4.782, 2.599, 4.597], [4.781, 0.644, 4.594], [1.594, 10.396, 6.424], [4.776, 10.397, 6.431], [1.602, 5.201, 6.426], [4.782, 5.201, 6.427], [1.613, 3.247, 6.431], [4.789, 3.246, 6.44], [1.602, 8.44, 6.445], [4.765, 8.44, 6.451], [-0.0, 0.654, 7.326], [3.18, 0.643, 7.345], [6.374, 7.797, 7.331], [6.382, 5.848, 7.328], [3.191, 5.854, 7.344], [0.02, 2.604, 7.338], [3.197, 2.599, 7.36], [3.179, 7.805, 7.4], [-0.004, 10.408, 9.161], [3.167, 10.395, 9.19], [6.368, 8.454, 9.155], [3.208, 5.234, 9.176], [6.385, 5.222, 9.156], [0.052, 3.275, 9.166], [3.221, 3.282, 9.204], [3.16, 8.439, 9.3], [4.761, 0.679, 10.008], [1.586, 0.701, 10.044], [4.83, 2.634, 10.088], [4.797, 5.868, 10.074], [1.605, 5.866, 10.088], [4.822, 7.831, 10.177], [1.634, 2.649, 10.16], [1.515, 7.835, 10.228], [1.584, 4.971, 11.8], [4.909, 0.364, 11.939], [4.885, 5.174, 11.925], [1.459, 0.376, 11.97], [0.002, 8.714, 12.306], [5.738, 2.855, 12.478], [1.782, 2.757, 12.804], [4.219, 7.594, 12.858], [0.439, 6.488, 13.417], [3.053, 5.484, 13.844], [3.248, 0.523, 13.872], [2.093, 8.625, 13.574], [3.987, 3.053, 14.111], [0.944, 4.318, 14.957], [1.174, 1.595, 14.995], [5.384, 9.616, 14.655], [4.974, 6.724, 15.28], [4.108, 1.469, 16.175], [2.143, 6.79, 16.063], [3.989, 4.403, 16.287], [2.253, 9.547, 16.034], [-0.077, 8.147, 17.222], [-0.048, 5.514, 17.208], [-0.068, 2.94, 17.257], [0.02, 0.317, 16.9], [4.027, 6.62, 18.081], [4.061, 9.666, 17.931], [2.251, 1.496, 17.965], [2.178, 4.487, 18.071], [0.762, 6.723, 19.496], [5.415, 1.578, 19.408], [0.795, 9.781, 19.316], [5.41, 4.491, 19.552], [3.017, 3.02, 20.173], [3.147, 0.389, 20.198], [3.103, 8.181, 20.166], [3.05, 5.619, 20.46], [0.856, 1.736, 21.368], [0.886, 4.459, 21.486], [5.278, 6.865, 21.429], [5.32, 9.506, 21.273]]}}], "notes_on_the_results": {"notes": ["the search could add or remove atoms at the chemical potentials given, as if from a reservoir, and the interface energy includes what that gained; had the two crystals been their only source, with pure elements left over, the same cells would give 1.21 J/m², or less if those elements reacted in turn"]}, "run_times": ["structure search with the learned potential PET-MAD, 2 runs (184 to 189 atoms): 886 to 1,134 s each on 16 vCPUs (AMD EPYC).", "r²SCAN relaxation in our DFT code, 2 runs (184 to 189 atoms): 333 to 357 s each on 16 vCPUs (AMD EPYC).", "r²SCAN single point in our DFT code (189 atoms): 2,334 s on 16 vCPUs (AMD EPYC).", "r²SCAN single point in our DFT code (184 atoms): 275 s on 16 vCPUs (AMD EPYC)."]}